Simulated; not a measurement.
{"formula": "Ca2PtGe3", "space_group": "Cm", "property": "electric field gradients and quadrupole couplings", "method": {"name": "r²SCAN", "program": "dft", "known_error": "These runs use's own PAW data, which differ from the ground state's."}, "notes": ["The gradients are for atoms at rest. Vzz is the tensor's principal value of largest size. A coupling is the size of eQVzz/h, for the isotope's tabulated quadrupole moment Q (Stone, IAEA, INDC(NDS)-0833, 2021). A site's number counts its element's sites in the structure's order.", "Spin–orbit coupling is left out, which can move the gradients at and beside Pt. In our tests it moved some heavy elements' by next to nothing, and Bi's in Bi₂Se₃ by over half.", "We haven't compared a gradient at Pt with measurement, so the known error doesn't cover it."], "caution": "Some of these results are doubtful; see the notes after them.", "values": {"sites": {"Ca1": {"Vzz_1e21_V_per_m2": 1.18, "asymmetry": 0.87, "isotope": "43Ca", "quadrupole_coupling_size_MHz": 1.16, "highest_NQR_line_MHz": 0.228}, "Ca2": {"Vzz_1e21_V_per_m2": 2.49, "asymmetry": 0.91, "isotope": "43Ca", "quadrupole_coupling_size_MHz": 2.45, "highest_NQR_line_MHz": 0.479}, "Pt": {"Vzz_1e21_V_per_m2": -6.93, "asymmetry": 0.87, "Vzz_axis": "along b"}, "Ge1": {"Vzz_1e21_V_per_m2": 8.85, "asymmetry": 0.6, "isotope": "73Ge", "quadrupole_coupling_size_MHz": 41.9, "highest_NQR_line_MHz": 6.78}, "Ge2": {"Vzz_1e21_V_per_m2": 8.41, "asymmetry": 0.93, "isotope": "73Ge", "quadrupole_coupling_size_MHz": 39.9, "highest_NQR_line_MHz": 6.16}, "Ge3": {"Vzz_1e21_V_per_m2": 11.9, "asymmetry": 0.84, "isotope": "73Ge", "quadrupole_coupling_size_MHz": 56.5, "highest_NQR_line_MHz": 8.85}}}, "structure": {"cell": {"a": 10.245, "b": 4.536, "c": 7.265, "beta": 133.42}, "sites": [["Ca", "2a", 0, 0, 0], ["Ca", "2a", 0.1062, 0, 0.6102], ["Pt", "2a", 0.384, 0, 0.577], ["Ge", "2a", 0.3872, 0, 0.2139], ["Ge", "2a", 0.6972, 0, 1.0015], ["Ge", "2a", 0.7201, 0, 0.3981]], "relaxed_in": "r²SCAN", "starting_structure": "a calculated one from the Alexandria database"}, "ground_state": {"method": "r²SCAN", "program": "dft", "energy_above_hull_meV_per_atom": 97, "magnetic_order": "none"}, "notes_on_the_results": {"notes": ["By Löwdin's projections in the DFT code, Pt's d orbitals hold 9.04 electrons, and dxy + dx²−y² − (dxz + dyz)/2 − dz² is +0.01, with z along the axis of Vzz. These counts move charge from anions to cations, so they compare only between sites with like neighbours, and to about 0.03 electron. A positive imbalance makes Vzz more positive, but uneven p orbitals, which aren't counted, often outweigh it.", "The gradient at Pt is what is left of large parts that cancel.", "At Ca1, Ca2, Ge1, Ge2 and Ge3, a coarser mesh of k-points may change the gradient by up to a quarter, or by 0.04 × 10²¹ V/m² where it is small.", "Where the asymmetry is near 1, Vzz's sign and axis say little.", "The remaining notes are on the crystal's structure and ground state.", "The crystal lies 97 meV per atom above another structure of this formula, one from OQMD in space group P6/mmm."]}, "run_times": {"this_property": ["r²SCAN single point with electric field gradients (6 atoms, 3,456 k-points): 50 s on 16 vCPUs (Intel Xeon).", "r²SCAN single point with electric field gradients on a coarser k-mesh as a check (6 atoms, 1,620 k-points): 62 s on 4 vCPUs (Intel Xeon).", "r²SCAN single point (6 atoms, 768 k-points): 80 s on 4 vCPUs (Intel Xeon).", "Together these used 23 vCPU-minutes."]}}